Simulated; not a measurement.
{"formula": "Zr2Pd4GaAl", "space_group": "P-3m1", "property": "relaxed structure and formation energy", "method": {"name": "r²SCAN", "program": "dft", "known_error": "On alloys and other crystals with few anions or none in our tests, it missed measured formation enthalpies by 0.05 eV per atom and volumes by 1.5% on average. Its competing phases and elements may have used any of our builds. Put on one zero, their energies agreed within 0.13 meV per atom in nine of ten, but about one magnetic run in fifty ended in another state."}, "notes": ["A learned potential took the relaxation's first steps, and DFT finished it. No distortion of lower symmetry was looked for, except any that an order of spins or orbitals brings, so the crystal may be unstable against one.", "The hull is built from a list of measured and predicted phases of these elements, in the same method. Most of those were relaxed by a learned potential and then loosely by DFT, which in a few left the potential's cell as it was.", "In our tests the cohesive energies of 22 transition metals missed by 0.4 eV per atom on average, and a compound carries its elements' errors in proportion.", "The states at the Fermi level are averaged over about 0.1 eV.", "A label such as Pd1 counts that element's sites, in the structure's order.", "Our list of phases has no other structure of this formula, so none was compared."], "values": {"formation_energy_eV_per_atom": -0.819, "energy_above_hull_meV_per_atom": 32, "cohesive_energy_eV_per_atom": 5.1, "band_gap_eV": 0.0, "states_at_fermi_level_per_eV_per_atom": 0.66, "unenhanced_sommerfeld_coefficient_mJ_per_K2_per_mol_of_atoms": 1.56, "density_g_per_cm3": 8.58, "volume_Å3_per_atom": 17.06, "magnetic_order": "none", "dimensions_of_bonding": 3, "is_polar": false, "nearest_neighbours_Å": {"Pd–Al": 2.58, "Pd–Ga": 2.59, "Zr–Pd": 2.84}, "neighbours": {"Zr": "8 Pd (3 at 2.84, 3 at 2.86 and 2 at 2.88 Å), 3 Ga at 3.27 Å and 3 Al at 3.28 Å", "Pd1": "3 Al at 2.58 Å, 4 Pd (1 at 2.81 and 3 at 2.87 Å) and 4 Zr (3 at 2.86 and 1 at 2.88 Å)", "Pd2": "3 Ga at 2.59 Å, 4 Pd (1 at 2.81 and 3 at 2.89 Å) and 4 Zr (3 at 2.84 and 1 at 2.88 Å)", "Ga": "6 Pd at 2.59 Å and 6 Zr at 3.27 Å", "Al": "6 Pd at 2.58 Å and 6 Zr at 3.28 Å"}, "lowest_mixture_of_other_formulas": [{"formula": "Zr6Pd16Al7", "space_group": "Fm-3m", "share_of_atoms": 0.403, "formation_energy_eV_per_atom": -0.877, "structure_is_by_analogy": true}, {"formula": "ZrPdGa", "space_group": "P2_1/m", "share_of_atoms": 0.375, "formation_energy_eV_per_atom": -0.814, "structure_is_by_analogy": true}, {"formula": "ZrPd3", "space_group": "P6_3/mmc", "share_of_atoms": 0.167, "formation_energy_eV_per_atom": -0.847, "structure_is_from": "the Materials Project"}, {"formula": "PdAl", "space_group": "P2_13", "share_of_atoms": 0.056, "formation_energy_eV_per_atom": -0.926, "structure_is_from": "the Materials Project"}], "energy_above_that_mixture_meV_per_atom": 32}, "structure": {"cell": {"a": 4.288, "c": 8.571}, "sites": [["Zr", "2d", "1/3", "2/3", 0.2491], ["Pd", "2d", "1/3", "2/3", 0.5847], ["Pd", "2d", "1/3", "2/3", 0.913], ["Ga", "1a", 0, 0, 0], ["Al", "1b", 0, 0, 0.5]], "relaxed_in": "r²SCAN", "before_relaxation": {"source": "a calculated one from the Open Quantum Materials Database", "space_group": "P-3m1", "cell": {"a": 4.333, "c": 8.599}, "sites": [["Zr", "2d", "1/3", "2/3", 0.2494], ["Pd", "2d", "1/3", "2/3", 0.5847], ["Pd", "2d", "1/3", "2/3", 0.913], ["Ga", "1a", 0, 0, 0], ["Al", "1b", 0, 0, 0.5]]}}, "notes_on_the_results": {"notes": ["The formation energy is relative to ω-Zr (lower in r²SCAN than its usual form), fcc Pd (ferromagnetic in r²SCAN, unlike the real metal; the moments lower that metal by about 10 meV per Pd atom), α-Ga and fcc Al.", "No lower state came from starting with parallel or opposed spins."]}, "run_times": {"relaxation_and_ground_state": ["The learned potential PET-MAD, first guess at the structure, which DFT may not use (8 atoms): 20 s on 4 vCPUs (Intel Xeon).", "r²SCAN single point, 10 runs: from 6 s (8 atoms, 243 k-points, spin-polarised, light settings) to 29 s (16 atoms, 128 k-points, spin-polarised, light settings) on 4 vCPUs (AMD EPYC), summing to 1.9 min.", "r²SCAN single point, 2 runs (16 atoms, 128 k-points, spin-polarised, light settings): 15 s each on 16 vCPUs (AMD EPYC).", "r²SCAN relaxation, 2 runs (8 atoms): 8 s (375 k-points, 5 steps) and 12 s (882 k-points, 4 steps) on 16 vCPUs (AMD EPYC).", "r²SCAN single point with band energies (8 atoms, 405 k-points, bands at 208 k-points): 7 s on 16 vCPUs (AMD EPYC).", "Together these used 24 vCPU-minutes."]}}